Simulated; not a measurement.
{"formula": "AgPH2Se4", "space_group": "P1", "property": "spin–orbit splittings at the band edges", "method": {"name": "r²SCAN with spin–orbit coupling", "program": "dft", "known_error": "In our tests on 11 semiconductors with no atom heavier than tellurium, r²SCAN's split-off energies were typically 5% under the measured ones (in Carrier and Wei, arXiv:cond-mat/0403409), while its gaps are usually too narrow, and its spin splittings have had only one test against measurement (Sakano et al., arXiv:1205.3005)."}, "notes": ["The bands, and so the gap, were made self-consistent with spin–orbit coupling, with no atom moved.", "Coordinates of k are in the reciprocal axes of the conventional cell.", "The remaining notes are on the crystal's structure and ground state.", "r²SCAN puts Cu's and Ag's filled d levels too high, so such a compound's gap is typically 0.6 to 1.1 eV too narrow, and can close."], "structure": {"cell": {"a": 5.949, "b": 6.19, "c": 6.582, "alpha": 116.36, "beta": 116.25, "gamma": 90.34}, "sites": [["Ag", "1a", 0, 0, 0], ["P", "1a", 0.7422, 0.2418, 0.505], ["H", "1a", 0.338, 0.0015, 0.5162], ["H", "1a", 0.6525, 0.53, 0.923], ["Se", "1a", 0.1018, 0.2132, 0.7742], ["Se", "1a", 0.4028, 0.899, 0.3025], ["Se", "1a", 0.6054, 0.5785, 0.7087], ["Se", "1a", 0.7462, 0.2946, 0.2055]], "relaxed_in": "r²SCAN", "starting_structure": "a calculated one from the Alexandria database"}, "values": {"r²SCAN_gap_without_the_coupling_eV": 1.83, "r²SCAN_gap_with_the_coupling_eV": 1.81, "valence_top_at": "near k = (0.46, 0.46, −0.5)", "conduction_bottom_at": "near k = (−0.5, 0.37, 0.26)", "valence_spin_splitting_meV": 24, "valence_spin_splitting_coefficient_α_eV_Å": 0.2, "conduction_spin_splitting_meV": 10}, "ground_state": {"method": "r²SCAN", "program": "dft", "energy_above_hull_meV_per_atom": 27, "magnetic_order": "none"}, "notes_on_the_results": {"notes": ["Without the coupling, neither edge is a threefold level that lies clear of the other bands, so no split-off energy is given.", "Spins at the valence edge: the band's two branches lie 24 meV apart. The edge lies 0.079 Å⁻¹ from the zone-boundary point k = (0.5, 0.5, −0.5), where time reversal makes them meet, and 9.7 meV higher than the band there. Near that point they part by 2αk, with a linear coefficient α of 0.20 eV Å roughly along [3 2 2], 0.16 roughly along [0 1 −3], and 0.09 at right angles to both. The spins mix Rashba's pattern with a radial one. Their component along any one axis makes up at most 59% of their squared length, with each direction of k weighted by its splitting squared. But the spin–orbit field that splits the branches keeps less to one axis than the spins do, since they follow it more fully along some axes than along others. The field's share, which is the largest α² over the sum of α² along α's three principal axes, is 54%, and counts as the overall share. Rashba's pattern makes up 22% of the spins' squared length, with the same weights.", "Spins at the conduction edge: the band's two branches lie 10 meV apart, with their spins roughly along [2 1 −3]. The edge is a valley away from the k-points at which time reversal makes them meet, so it has no linear coefficient. Of such points the band comes nearest to the edge at the zone-boundary point k = (0.5, −0.5, 0), 169 meV higher, near which its branches part by 2αk, with α of 0.15 eV Å roughly along [1 0 0], 0.06 roughly along [1 −3 2], and next to nothing at right angles to both."]}, "run_times": {"this_property": ["r²SCAN+SOC single point with band energies (8 atoms, 60 k-points, with a search for the band edges over many further k-points): 21 s on 16 vCPUs (AMD EPYC)."]}}